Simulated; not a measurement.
{"formula": "Ca2MnAu4Ga3", "space_group": "P-4m2", "property": "electric field gradients and quadrupole couplings", "method": {"name": "r²SCAN", "program": "dft", "known_error": "These runs use the DFT code's usual PAW data, as the ground state did."}, "notes": ["The gradients are for atoms at rest. Vzz is the tensor's principal value of largest size. A coupling is the size of eQVzz/h, for the isotope's tabulated quadrupole moment Q (Stone, IAEA, INDC(NDS)-0833, 2021). A site's number counts its element's sites in the structure's order.", "Spin–orbit coupling is left out, which can move the gradients at and beside Au. In our tests it moved some heavy elements' by next to nothing, and Bi's in Bi₂Se₃ by over half.", "The gradients are those of the magnetic state, whose order, uneven filling of the orbitals or slight distortion can give a site a gradient or an asymmetry that the structure's symmetry forbids. Where it makes a site's atoms differ, the largest is given. An NQR line leaves out the hyperfine field of that order, which would split it.", "The remaining notes are on the crystal's structure and ground state.", "r²SCAN can give a metal moments that are too large, or that the real one lacks, and can choose the wrong order."], "caution": "Some of these results are doubtful; see the notes after them.", "structure": {"cell": {"a": 4.333, "c": 10.879}, "sites": [["Ca", "2g", 0, 0.5, 0.2562], ["Mn", "1a", 0, 0, 0], ["Au", "1c", 0.5, 0.5, 0.5], ["Au", "1d", 0, 0, 0.5], ["Au", "2g", 0, 0.5, 0.8598], ["Ga", "1b", 0.5, 0.5, 0], ["Ga", "2g", 0, 0.5, 0.6304]], "relaxed_in": "r²SCAN", "starting_structure": "a calculated one from the Alexandria database"}, "values": {"sites": {"Ca": {"Vzz_1e21_V_per_m2": 0.85, "asymmetry": 0.48, "isotope": "43Ca", "quadrupole_coupling_size_MHz": 0.839, "highest_NQR_line_MHz": 0.176}, "Mn": {"Vzz_1e21_V_per_m2": 0.4, "asymmetry": 0.0, "isotope": "55Mn", "quadrupole_coupling_size_MHz": 3.22, "highest_NQR_line_MHz": 0.965}, "Au1": {"Vzz_1e21_V_per_m2": 2.8, "asymmetry": 0.0, "Vzz_axis": "along c", "isotope": "197Au", "quadrupole_coupling_size_MHz": 37.1, "highest_NQR_line_MHz": 18.5}, "Au2": {"Vzz_1e21_V_per_m2": 6.65, "asymmetry": 0.0, "Vzz_axis": "along c", "isotope": "197Au", "quadrupole_coupling_size_MHz": 88.0, "highest_NQR_line_MHz": 44.0}, "Au3": {"Vzz_1e21_V_per_m2": 12.6, "asymmetry": 0.13, "Vzz_axis": "at right angles to c", "isotope": "197Au", "quadrupole_coupling_size_MHz": 166, "highest_NQR_line_MHz": 83.3}, "Ga1": {"Vzz_1e21_V_per_m2": 0.06, "asymmetry": 0.0, "isotope": "69Ga", "quadrupole_coupling_size_MHz": 0.253, "highest_NQR_line_MHz": 0.126}, "Ga2": {"Vzz_1e21_V_per_m2": -1.73, "asymmetry": 0.6, "isotope": "69Ga", "quadrupole_coupling_size_MHz": 7.15, "highest_NQR_line_MHz": 3.78}}}, "ground_state": {"method": "r²SCAN", "program": "dft", "energy_above_hull_meV_per_atom": 42, "magnetic_order": "antiferromagnetic"}, "notes_on_the_results": {"notes": ["By Löwdin's projections in the DFT code, Au1's d orbitals hold 9.61 electrons, and dxy + dx²−y² − (dxz + dyz)/2 − dz² is +0.01, with z along the axis of Vzz; Au2's d orbitals hold 9.61 electrons, and dxy + dx²−y² − (dxz + dyz)/2 − dz² is +0.01, with z along the axis of Vzz; Au3's d orbitals hold 9.60 electrons, and dxy + dx²−y² − (dxz + dyz)/2 − dz² is −0.02, with z along the axis of Vzz. These counts move charge from anions to cations, so they compare only between sites with like neighbours, and to about 0.03 electron. A positive imbalance makes Vzz more positive, but uneven p orbitals, which aren't counted, often outweigh it.", "The gradient at Au1, Au2 and Au3 is less sure than the known error says. Those of linear gold(I) were 11 to 38% too small, and those of square-planar gold(III) up to 1.9 mm/s off, most of all where the measured one is near zero.", "At Ca, Mn, Ga1 and Ga2, a coarser mesh of k-points may change the gradient by up to a quarter, or by 0.04 × 10²¹ V/m² where it is small."]}, "run_times": {"this_property": ["r²SCAN single point with electric field gradients (20 atoms, 512 k-points, spin-polarised): 5.8 min on 16 vCPUs (Intel Xeon).", "r²SCAN single point with electric field gradients on a coarser k-mesh as a check (20 atoms, 243 k-points, spin-polarised): 2.5 min on 16 vCPUs (Intel Xeon).", "r²SCAN single point (20 atoms, 256 k-points, spin-polarised): 98 s on 16 vCPUs (AMD EPYC).", "Together these used 2.7 vCPU-hours."]}}